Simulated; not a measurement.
{"formula": "NaCeMoO4", "space_group": "Imma", "property": "magnetic ground state among collinear orders", "method": {"name": "r²SCAN+U (U = 1 eV on Ce and 2.7 eV on Mo)", "program": "dft", "known_error": "On oxides and halides of Ce and uranium we have tested it on only two measured magnets, which are too few to give its error."}, "notes": ["The moments are spins alone, and a site's is that within a sphere whose radius is about 0.4 of its atom's shortest bond. That holds only a third to three quarters of a 4d or 5d ion's spin.", "The gap in r²SCAN+U may be too narrow, but a U on Mo or W can also open a gap in a crystal that is really a metal."], "caution": "Some of these results are doubtful; see the notes after them.", "values": {"magnetic_order": "antiferromagnetic", "kind_of_order_is_decided_in_this_method": true, "net_moment_μB_per_formula_unit": 0.0, "site_moments_μB": {"Mo": [1.7, -1.7]}, "list_of_orders": [{"order": "the ground state's order (spins opposed in all of the Mo–Mo pairs at 3.26 Å, all at 5.78 Å and none at 7.10 Å)", "energy_meV_per_magnetic_atom": -35}, {"order": "spins opposed in all of the Mo–Mo pairs at 3.26 Å, half at 5.78 Å and all at 7.10 Å", "energy_meV_per_magnetic_atom": -31}, {"order": "spins opposed in all of the Mo–Mo pairs at 3.26 Å, none at 5.78 Å and none at 7.10 Å", "energy_meV_per_magnetic_atom": -26}, {"order": "spins opposed in half of the Mo–Mo pairs at 3.26 Å, half at 5.78 Å and all at 7.10 Å", "energy_meV_per_magnetic_atom": -12.5}, {"order": "parallel spins", "energy_meV_per_magnetic_atom": 0}]}, "structure": {"cell": {"a": 6.386, "b": 7.114, "c": 9.216}, "sites": [["Na", "4e", 0, 0.25, 0.6298], ["Ce", "4a", 0, 0, 0], ["Mo", "4c", 0.25, 0.25, 0.25], ["O", "8h", 0, 0.046, 0.241], ["O", "8i", 0.2197, 0.25, 0.0183]], "relaxed_in": "r²SCAN+U (U = 1 eV on Ce and 2.7 eV on Mo)", "starting_structure": "a calculated one from the Alexandria database"}, "ground_state": {"method": "r²SCAN+U", "program": "dft", "energy_above_hull_meV_per_atom": 121}, "notes_on_the_results": {"notes": ["By their coarse meshes of k-points, the list's energies can be several meV off.", "Spins are opposed in all of the Mo–Mo pairs at 3.19 Å. The spins form alternating (101) layers, 2.6 Å apart.", "This is the lowest state found from nine collinear starts. The list's distances and energies, per Mo, are from rougher runs with fewer k-points, on the structure relaxed from parallel spins. With the two compared states relaxed and with the full k-points, this state lies 49 meV per Mo below parallel spins. The list leaves out further states, from −12.3 up.", "A run that starts from free atoms' orbitals, with high parallel spins, ends instead in a metal. That lies 4 meV per atom above the lowest state that a search of the orbitals finds, with both on a starting guess that a learned potential had relaxed and DFT hadn't.", "A U works against bonds between atoms of Mo or W, and favours moments in their place. In our tests the U stretched the Mo–Mo pairs of four halides 0.6 to 0.7 Å beyond their measured lengths, which r²SCAN alone missed by 0.2 to 0.3. It stretched two other crystals' by 0.2, and left several as they were. In this crystal, atoms of Mo or W have moments, and their polyhedra share edges or faces. Not all such neighbours really bond. But if these do, their moments, their couplings and the gap may be false, and a form with shorter bonds may be more stable. An oxide may also seem much more stable than it is: of 36 with such moments, the U lowered the energy above the hull in 28, and by over 100 meV per atom in 11."]}}